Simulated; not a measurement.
{"property": "core-level binding energies and their shifts (XPS)", "surface": "amorphous InGaZnO₄ with 6.9 OH per nm²", "species": "RuO4 (ruthenium tetroxide), adsorbed whole. Its Ru is bonded to 1 O of the surface. It accepts 1 hydrogen bond.", "structure_from": "r²SCAN+rVV10 in our DFT code relaxed it, after a search with a learned potential. It's the lowest structure found in which the adsorbate stays whole, and its reactions, which may lead lower, weren't searched for. In that functional it lies at -0.92 eV from the clean slab and the free adsorbate.", "series": ["Core levels after adsorption of compounds of Ru on amorphous InGaZnO₄ with 6.9 OH per nm², changing the ligands", "Core levels after adsorption of RuO4 on hydroxylated amorphous oxides, changing the oxide"], "slab": "The slab was cut from a glass that the learned potential PET-MAD-S 1.6 quenched from the melt, and that r²SCAN+rVV10 relaxed to zero stress. Its lower part is held, and carries three split water molecules. That potential placed the water, and annealed the slab, and r²SCAN+rVV10 then chose among several forms. Here its cell has 59 O, 12 Zn, 12 In, 12 Ga, 14 H and Ru in all, on 1.16 nm², which makes 0.86 of the added species per nm². This is one patch of 1.2 nm² of one glass, whose sites differ from each other and from other patches'. The clean face is metastable, as a rearranged form of a slab of 105 atoms lies about 0.4 eV lower in r²SCAN+rVV10.", "definition": "A binding energy is the energy that takes one electron out of that atom's core shell, with the other electrons relaxed and the nuclei held, as in the main line of an X-ray photoelectron spectrum (XPS). It counts from the clean face's vacuum level, with the substrate's own lines held where they are on the clean face, as spectra are aligned in practice. A measured spectrum counts from the sample's Fermi level, and so lies several eV lower, so it's the distances between the lines here, the substrate's included, that compare with one. A shift is this line less the other, so that a positive one is a higher binding energy. Its initial-state part is the change in the depth of the shell's Kohn–Sham level without a hole, and its final-state part is the rest, which is negative where the hole is better screened. Satellites, multiplets and vibrations are left out.", "method": "Plane-wave PAW DFT in VASP 6.6.1, in r²SCAN, HSE06 and PBEsol, all on that one structure, with a cutoff of 450 eV, real-space projectors, Gaussian smearing of 0.05 eV, the Γ point, and the Coulomb kernel cut off across the vacuum. The PAW files are O, Zn, In_d, Ga_d, H and Ru. Each energy is the difference of two self-consistent total energies, with and without the hole (ΔSCF). The hole is spherical and has no spin, and the rest of the core is frozen. The runs have no spin. The electron leaves the slab. Our own classical correction turns the thin slab, with a hole in every cell, into a thick solid with one hole. It treats the hole as a charge in a layered dielectric (after Komsa and Pasquarello, Phys. Rev. Lett. 110, 095505, 2013), whose permittivity is the slab's own answer to a field in r²SCAN. With a hole the bands' fillings are held, with few or no empty bands, so VASP's warnings of too few bands and of their order are expected. The energy is minimised until a step gains under 3 meV, or for at most 16 steps (twice, if those still gain over 30), in PBEsol from the ground state's orbitals, and then in each other functional from the last one's. That aims at the state which grows out of the ground state, though where the hole pulls an empty level down, electrons can drift into it. Charges are Bader's, from critic2, and count the hole's own. They're only a rough guide to a shift, since a hole makes its atom's basin swell, and the border between two atoms of one element moves easily. So a species' gain of Bader electrons overstates what the hole draws from the slab, most of all where its atom is bonded to the surface. A bond here is a distance within about 0.4 Å of the sum of two covalent radii.", "scale": "The calculation gives only differences, so each functional is made to match one measured line of each element, which no shift depends on: Ru 3d5/2 at 280 eV from the Fermi level in ruthenium (as given by the X-Ray Data Booklet), with HSE06 made to match r²SCAN on RuCp2 gas instead; O 1s at 539.9 eV in H2O gas (as given by Ozaki et al., 2016); Ga 2p3/2 at 1116.4 eV from the Fermi level in gallium (as given by the X-Ray Data Booklet), with HSE06 made to match r²SCAN on GaMe3 gas instead; In 3d5/2 at 443.9 eV from the Fermi level in indium (as given by the X-Ray Data Booklet), with HSE06 made to match r²SCAN on InMe3 gas instead; Zn 2p3/2 at 1021.8 eV from the Fermi level in zinc (as given by the X-Ray Data Booklet), with HSE06 made to match r²SCAN on ZnMe2 gas instead. ", "known_errors": "Our lab check was on OH, water and small molecules on oxides, half of them on TiO₂. r²SCAN missed 14 measured shifts between two lines of one element in one sample by 0.30 eV on average, or 11% of their mean size (HSE06 by 0.31 eV and PBEsol by 0.29 eV), and by 1.1 at most, and had the right sign in 14 of the 14 of 0.2 eV or more. It missed 4 distances between lines of unlike elements by 0.34 eV on average, or 0.16% (HSE06 by 0.26 eV and PBEsol by 0.53 eV), and by 0.5 at most. That met our own marks. It had no case like this one, with such a species on this sort of substrate, so these values' errors may be larger. A transition metal's own line in a compound is less sure: r²SCAN missed 6 measured shifts of Ti, Cr, Fe and Co between gases by 0.45 eV on average, or 18% (HSE06 by 0.30 eV). The scale of Ru, Ga, In and Zn is set in a metallic crystal, and carries over to other materials less well. On such scales r²SCAN's binding energies of gases were off from measurements by -0.1 to +0.1 eV for Sn, -1.2 to -0.3 eV for Ti, -1.1 to -0.3 eV for Cr, +0.3 to +0.4 eV for Fe and +0.2 to +0.9 eV for Co (at most 0.3%), and no other element was tested. A distance between such a line and another element's has that error too, and shifts between like compounds should be surer. On the molecules by which we chose the PAW files, r²SCAN's shifts differed on average from those of all-electron PySCF, whose whole core relaxes, by 0.34 eV for Ru (5%; 3 molecules; 0.07 eV in the final-state part alone), 0.03 eV for O (2%; 8 molecules; 0.05 eV in the final-state part alone), 0.04 eV for Ga (2%; 4 molecules; 0.29 eV in the final-state part alone), 0.04 eV for In (2%; 3 molecules; 0.08 eV in the final-state part alone) and 0.14 eV for Zn (6%; 3 molecules; 0.29 eV in the final-state part alone). In tests on a few insulators and semiconductors, a line moved by 0.03 eV on average and 0.16 at most with the holes twice as far apart, at the same coverage (21 holes, in PBEsol); by 0.03 eV on average and 0.10 at most with a thicker slab (9 holes, in PBEsol); by 0.01 eV on average and 0.08 at most with a finer k-mesh (15 holes, in PBEsol); by 0.03 eV on average and 0.13 at most with a cutoff of 600 eV and exact projectors (9 holes, in r²SCAN). Between our thin slabs of one compound, the distance of the substrate's own lines from each other varies by up to about 0.4 eV (0.7 in SrTiO₃). No shift of a surface species from a free molecule was checked against measurements, and such a one also has the error of the face's vacuum level. The lines are for this coverage, and include the field of the species in the other cells. In three PBEsol tests outside metals, a quarter of the coverage moved a line by 0.14 to 0.37 eV, or 14 to 27% of the species' change to the vacuum level. A line also depends on its structure: bonds 0.02 Å shorter moved one molecule's Hf 4f by 0.22 eV.", "substrate": {"about": "Its own lines are of a hole on one atom near the clean slab's middle, which is only 5 Å under its outermost atoms, moved by their initial-state shifts to the mean of that element's atoms there.", "binding_energy_eV": {"In 3d5/2": {"r²SCAN": 448.97, "HSE06": 449.05, "PBEsol": 448.82}, "Ga 2p3/2": {"r²SCAN": 1121.72, "HSE06": 1121.84, "PBEsol": 1121.49}, "Zn 2p3/2": {"r²SCAN": 1025.85, "HSE06": 1025.97, "PBEsol": 1025.75}, "O 1s": {"r²SCAN": 534.55, "HSE06": 534.54, "PBEsol": 534.64}}, "standard_deviation_of_those_atoms'_levels_in_r²SCAN_eV": {"In": 0.35, "Ga": 0.36, "Zn": 0.21, "O": 0.43}, "electronic_permittivity_in_the_slab's_middle_in_r²SCAN": 4.2, "change_of_the_vacuum_level_from_the_clean_face's_in_r²SCAN_eV": 0.02}, "lines": [{"line": "Ru 3d5/2", "atom": "Ru1", "which_is": "Ru in RuO4, bonded to 4 O, and to O of the surface", "atoms_like_it_with_itself": 1, "bond_lengths_ang": {"O": [1.68, 1.69, 1.7, 1.71], "surface O": [2.38]}, "height_over_the_clean_face's_outermost_heavy_atom_ang": 0.4, "binding_energy_eV": {"r²SCAN": null, "HSE06": null, "PBEsol": null}}, {"line": "O 1s", "atom": "O2", "which_is": "O in RuO4, bonded to Ru", "atoms_like_it_with_itself": 4, "bond_lengths_ang": {"Ru": [1.69]}, "height_over_the_clean_face's_outermost_heavy_atom_ang": 0.7, "binding_energy_eV": {"r²SCAN": null, "HSE06": null, "PBEsol": null}, "in_r²SCAN": {"range_of_the_like_atoms'_initial-state_shifts_from_this_one_eV": [-0.1, 0.05]}}, {"line": "O 1s", "atom": "O3", "which_is": "surface O bonded to H and Ga, and to Ru of the species", "atoms_like_it_with_itself": 1, "bond_lengths_ang": {"H": [0.97], "Ga": [1.83], "species Ru": [2.38]}, "hydrogen_bonds": ["donated to O, 1.97 Å from the H"], "height_over_the_clean_face's_outermost_heavy_atom_ang": -0.4, "doubt": "Its energy was slow to settle, probably as electrons drifted into a level that the hole pulls down. So every functional's value may include some or all of that transfer, and a measured line may be split, or lie higher. ", "binding_energy_eV": {"r²SCAN": 536.14, "HSE06": 536.26, "PBEsol": 536.16}, "shifts": [{"from": "the substrate's own line", "eV": {"r²SCAN": 1.6, "HSE06": 1.72, "PBEsol": 1.51}, "initial-state_part_in_r²SCAN_eV": 0.54, "final-state_part_in_r²SCAN_eV": 1.06}], "in_r²SCAN": {"bader_charge_without_and_with_the_hole_e": [-1.29, -0.81], "correction_for_the_hole's_images_already_included_eV": 2.68}}], "agreement_of_the_functionals": {"shifts_whose_sign_they_agree_on": 1, "shifts_whose_sign_they_disagree_on": 0, "their_mean_span": "0.21 eV, or 13% of the shifts' mean size"}, "clean_face's_top_atoms'_binding_energies_in_r²SCAN_eV": ["O bonded to H, Ga and In, 2.7 Å deep: 535.99", "O bonded to H, Ga and In, 0.3 Å deep: 537.20", "O bonded to H and Ga, 0.0 Å deep: 536.09", "O bonded to H and Ga, 0.4 Å deep: 536.46", "O bonded to H and 2 Zn, 1.8 Å deep: 536.45", "O bonded to H, In and Zn, 0.5 Å deep: 535.83"], "structure": {"about": "In Å, with z along the outward normal. The atoms with lines are numbered, and the rest of the species and the slab's nearest atoms follow.", "cell_ang": [[10.829, 0.0, 0.0], [0.318, 10.751, 0.0], [0.0, 0.0, 23.0]], "atoms": ["Ru1 0.00 0.00 0.00", "O2 1.67 0.01 0.25", "O3 0.65 -2.12 -0.87", "O -0.49 1.55 0.50", "O -0.46 -0.02 -1.63", "O -0.85 -1.06 1.00", "H 0.86 -2.94 -0.38", "H -1.07 2.59 -0.89", "Ga 1.60 -2.01 -2.43", "H 3.82 -1.17 0.05", "O -1.50 2.87 -1.72", "H -2.11 -2.43 -1.39", "O -0.68 1.29 -4.16", "O 1.66 -4.74 -0.34", "O 0.55 -2.67 -3.80", "O 2.94 -3.27 -2.55", "O 2.30 -0.40 -2.93", "O 4.51 -1.13 -0.62", "O -3.62 0.29 -0.94", "O -2.55 -2.48 -2.24", "Ga -0.40 2.86 -3.23", "Zn -3.53 -0.85 -2.78", "In 1.38 0.84 -4.37", "O 1.46 2.52 -2.94", "Zn -1.35 -2.54 -3.82", "Zn 4.09 -0.11 -2.22"]}, "run_times": ["the ground state of a slab in VASP, in PBEsol and then r²SCAN and then HSE06, with its answer to a field (110 atoms): 1,466 s on 16 vCPUs (AMD EPYC).", "a core hole of a slab in VASP, in PBEsol and then r²SCAN and then HSE06, 3 runs (110 atoms): 1,265 to 1,684 s each on 16 vCPUs (AMD EPYC, Intel Xeon)."]}